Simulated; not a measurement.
{"formula": "Y3Mg3Ir2Pt", "space_group": "P-62m", "property": "orbital make-up of the electronic states", "method": {"name": "r²SCAN, with Löwdin's projections of the states", "program": "our DFT code", "known_error": "In our tests on 61 crystals, our DFT code and VASP agreed within 0.05 eV on a centre and 1 point on a share nine times in ten, but another choice of orbitals often changes a share by 10 to 60% of itself, and typically moves a centre by 0.1 eV, or by 0.3 for an early metal's d and 0.7 for a metal's p."}, "notes": ["Our DFT code projects the states on free atoms' orbitals, made orthogonal by Löwdin's method, and our own script averages over energy, so counts and shares are approximate.", "A shell's centre is the mean energy of the middle 80% of its filled states, over all its element's atoms, and its marks are the means around their 10% and 90% points. Its count includes its share of the bonds, so a formally empty shell has one too.", "Energies are from the Fermi level, and states are counted down to −12 eV, or −17 for Y 4d. A shell may have gaps between its marks, so its centre is a mean and needn't be a level. Weight in a distant band can pull a mark far out, and the centre too.", "Densities of states are of both spins, and are converged to about 5%, except beside narrow peaks and in dips. Those at the Fermi level are averaged over about 0.1 eV, so beside a steep edge they take in its tail.", "The rest of the states lies in shells that aren't named, such as most elements' outer s, or in no orbital, as between the atoms. Most metals' empty p shells aren't projected on, so their neighbours' counts and shares take in part of that weight.", "The d shell of Y is wide enough to take in part of the neighbours' states, so its weight in the filled states and at the Fermi level can be too high.", "These states are calculated without spin–orbit coupling, which would split Ir 5d and Pt 5d."], "structure": {"cell": {"a": 7.299, "c": 4.031}, "sites": [["Y", "3f", 0.4132, 0, 0], ["Mg", "3g", 0.7533, 0, 0.5], ["Ir", "2d", "1/3", "2/3", 0.5], ["Pt", "1a", 0, 0, 0]], "relaxed_in": "r²SCAN", "starting_structure": "a calculated one from the Open Quantum Materials Database"}, "values": {"filled_shells": {"Y 4d": {"electrons_per_atom": 2.2, "centre_eV": -2.57, "lower_mark_eV": -4.3, "upper_mark_eV": -0.5}, "Ir 5d": {"electrons_per_atom": 8.4, "centre_eV": -2.43, "lower_mark_eV": -3.3, "upper_mark_eV": -1.5}, "Pt 5d": {"electrons_per_atom": 9.3, "centre_eV": -3.65, "lower_mark_eV": -4.4, "upper_mark_eV": -2.7}}, "states_at_the_fermi_level_per_eV_per_atom": 0.59, "mean_states_per_eV_per_atom_in_ranges_from_the_fermi_level": {"−1.5 to 0 eV": 0.42, "−0.3 to 0 eV": 0.5, "0 to 0.3 eV": 0.61, "0 to 1.5 eV": 0.65}, "shares_at_the_fermi_level_percent": {"Y 4d": 46, "Ir 5d": 14, "Pt 5d": 2, "the rest": 38}, "states_at_the_fermi_level_per_eV_per_atom_of_its_element": {"Y 4d": 0.8, "Ir 5d": 0.36, "Pt 5d": 0.12}}, "ground_state": {"method": "r²SCAN", "program": "our DFT code", "energy_above_hull_meV_per_atom": 0, "magnetic_order": "none"}, "notes_on_the_results": {"notes": ["Within 1.5 eV of the Fermi level the density of states, per eV and atom and averaged over about 0.1 eV, is highest (0.80) at +0.50 eV. Within 1.5 eV of the Fermi level it is lowest (0.26) at −0.45 eV."]}, "run_times": {"this_property": ["Our DFT code, r²SCAN single point with density of states (9 atoms, 324 k-points, 1,936-point k-mesh for the density of states): 25 s on 16 vCPUs (AMD EPYC)."]}}